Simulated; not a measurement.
{"formula": "AgAsS2", "space_group": "Cc", "property": "refractive index and optical absorption", "method": {"name": "r²SCAN by independent particles, moved to HSE06's gap, without excitons, local fields, phonons or spin–orbit coupling", "program": "dft", "known_error": "In our tests on 54 crystals with direct gaps over 1.2 eV, it missed the refractive index measured below the gap by 3% on average, while Abbe numbers were about a quarter too high, and absorption near the edge was often only half the measured."}, "notes": ["The onsets share the error of HSE06's gap. In our tests on 80 compounds of Cu or Ag, HSE06 missed the measured gap by 0.35 eV on average, and was usually too narrow.", "Coordinates of k are in the reciprocal axes of the conventional cell.", "The remaining notes are on the crystal's structure and ground state.", "r²SCAN puts Cu's and Ag's filled d levels too high, so such a compound's gap is typically 0.6 to 1.1 eV too narrow, and can close."], "caution": "The crystal's structure or ground state is in some doubt; see the notes after the results.", "values": {"refractive_index_at_long_wavelengths": 2.94, "electronic_permittivity": 8.62, "refractive_index_at_589_nm": 3.4, "refractive_index_at_589_nm_by_polarisation": {"at 13° from a": 3.08, "at 12° from c": 3.5, "along b": 3.61}, "birefringence_at_long_wavelengths": 0.298, "birefringence_at_589_nm": 0.524, "abbe_number": null, "onset_of_direct_absorption_at_1_per_μm_eV": 2.21, "onset_above_band_gap_eV": 0.19, "onset_of_direct_absorption_at_10_per_μm_eV": 2.58, "direct_absorption_at_589_nm_per_μm": 0, "efficiency_of_an_ideal_solar_cell_0.5_μm_thick_by_direct_absorption_percent": 16.4}, "measured": ["Measured on AgAsS2 (smithite, C2/c): refractive index 3.27 (at 589 nm, single value for biaxial crystal).", "Measured on AgAsS2 (trechmannite, R-3): refractive index 2.6 (single crystal, at 589 nm, in the basal plane).", "Measured on AgAsS2 (trechmannite, R-3): size of the birefringence 0.05 (at 589 nm)."], "structure": {"cell": {"a": 7.838, "b": 7.603, "c": 6.337, "beta": 115.27}, "sites": [["Ag", "4a", 0, 0.1223, 0], ["As", "4a", 0.0036, 0.3744, 0.5132], ["S", "4a", 0.3304, 0.3427, 0.0483], ["S", "4a", 0.3437, 0.0998, 0.6035]], "relaxed_in": "r²SCAN", "starting_structure": "a calculated one from the Alexandria database"}, "ground_state": {"method": "r²SCAN", "program": "dft", "energy_above_hull_meV_per_atom": 27, "magnetic_order": "none"}, "notes_on_the_results": {"notes": ["Every transition is moved up by 0.62 eV, which makes the least direct gap 2.12 eV, as in HSE06. The band gap in HSE06 is 2.02 eV, and without phonons nothing is absorbed between the two.", "The transition across r²SCAN's least direct gap, at the zone-boundary point k = (0, 1, 0), is allowed: its Kane energy 2|p|²/m is 1.10 eV, as a mean over polarisations.", "Some polarisation reaches 1 per μm at 2.14 eV, and at 2.48 eV all of them do, a spread of 0.34 eV. The first polarisation lies along b and the last nearly perpendicular to the ab plane, 90° apart.", "Up to 9 eV, the mean ε₂, smoothed by 0.1 eV, has peaks of 9.8 at 3.0 eV, 10 at 4.7 eV and 7.4 at 7.5 eV.", "The mean index rises by 0.7085 from 656 to 486 nm, for an Abbe number of 3.4, which doesn't count, since the crystal absorbs at or near those wavelengths.", "Sunlight (AM1.5G) offers 14.2 mA/cm² above the band gap of 2.02 eV, of which a film 500 nm thick on a mirror, with no reflection at its front, absorbs 10.4 by direct transitions. With only the radiative loss of a perfect absorber with that gap, a film's efficiency would be 16.4%.", "The remaining notes are on the crystal's structure and ground state.", "The crystal's relaxation began in space group P1 with 8 atoms in the primitive cell, and ended within 0.03 Å of the higher symmetry of space group Cc.", "The crystal lies 27 meV per atom above another structure of this formula, a measured one (COD 9008166) in space group R-3."]}, "run_times": {"this_property": ["HSE06 single point with band energies (8 atoms, 100 k-points, bands at 8 k-points): 37 s on 16 vCPUs (AMD EPYC).", "r²SCAN single point with independent-particle optics (8 atoms, 100 k-points, 79 bands, k·p interpolation between the k-points): 57 s on 4 vCPUs (AMD EPYC).", "r²SCAN single point with independent-particle optics (8 atoms, 100 k-points, 1 k-point for the optics, 14 empty bands): 22 s on 4 vCPUs (AMD EPYC).", "Together these used 15 vCPU-minutes."]}}